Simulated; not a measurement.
{"formula": "Ce5Ge3C", "space_group": "Pm", "property": "plasma frequency and Fermi velocity", "method": {"name": "r²SCAN", "program": "The DFT code and BoltzTraP2 26.3.1", "known_error": "In our tests on 28 metals, its plasma frequencies missed the measured ones by 13% in the median and were mostly too high, most of all in the magnets Fe and FeSn, at 1.7 and 2.6 times the measured."}, "notes": ["BoltzTraP2 interpolated the bands from 2704 irreducible k-points. The sums over the Fermi surface are at 300 K, without spin–orbit coupling. The plasma frequency is Drude's, unscreened. All electrons are taken to have one mean free path λ, which isn't calculated. Correlations that make electrons heavier are left out.", "These are the figures of the magnetic order that is given, and can change much with that order.", "Where Ce's 4f states lie at the Fermi level, their correlation can make the real velocity and plasma frequency far lower.", "The remaining notes are on the crystal's structure and ground state.", "r²SCAN leaves the 4f electron of trivalent Ce at the Fermi level, which can make an insulator a metal. A partly filled 4f shell has several states in r²SCAN, and a calculation can end in one that is up to 0.1 eV per atom above the lowest.", "r²SCAN can give a metal moments that are too large, or that the real one lacks, and can choose the wrong order."], "caution": "Some of these results are doubtful; see the notes after them.", "values": {"plasma_frequency_eV": 0.56, "rms_fermi_velocity_1e5_m_per_s": 0.57, "resistivity_times_mean_free_path_1e-16_ohm_m2": 110, "lowest_plasma_frequency_eV": 0.48, "highest_plasma_frequency_eV": 0.64, "resistivity_times_mean_free_path_along_best_axis_1e-16_ohm_m2": 86.3, "resistivity_times_mean_free_path_along_worst_axis_1e-16_ohm_m2": 143, "spin_polarisation_of_current_percent": 30}, "structure": {"cell": {"a": 8.845, "b": 6.38, "c": 8.847, "beta": 119.94}, "sites": [["Ce", "1a", 0, 0, 0], ["Ce", "1a", 0.2188, 0, 0.4492], ["Ce", "1a", 0.4495, 0, 0.2256], ["Ce", "1b", 0.2213, 0.5, 0.9964], ["Ce", "1b", 0.4443, 0.5, 0.4488], ["Ce", "1b", 0.9925, 0.5, 0.2191], ["Ce", "2c", 0.5536, 0.2763, 0.8883], ["Ce", "2c", 0.8861, 0.2247, 0.5554], ["Ge", "1a", 0.2302, 0, 0.8313], ["Ge", "1a", 0.6121, 0, 0.6267], ["Ge", "1a", 0.8174, 0, 0.2082], ["Ge", "1b", 0.2072, 0.5, 0.6121], ["Ge", "1b", 0.622, 0.5, 0.2331], ["Ge", "1b", 0.8281, 0.5, 0.8182], ["C", "2c", 0.215, 0.2483, 0.2171]], "relaxed_in": "r²SCAN", "starting_structure": "a calculated one from the Materials Project"}, "ground_state": {"method": "r²SCAN", "program": "dft", "energy_above_hull_meV_per_atom": 38, "magnetic_order": "ferromagnetic"}, "notes_on_the_results": {"notes": ["Those differ slightly, which adds to the error of any difference between the runs, and can by itself fail a check.", "The plasma frequency is 0.64 eV at 3° from a, 0.55 at 3° from the normal to the ab plane and 0.48 along b, with a root mean square of 0.56.", "The resistivity times λ is 86.3 × 10⁻¹⁶ Ω m² at 7° from a, 117 at 7° from the normal to the ab plane and 143 along b, with a harmonic mean of 110.", "The mean plasma frequency is 0.45 eV for the majority spin and 0.33 eV for the minority spin, which add in squares. In these sums the two spins have 0.85 and 0.03 states per eV and atom, with root-mean-square velocities of 0.47 and 1.75 × 10⁵ m/s. With one relaxation time, the current's spin polarisation is 30%, in favour of the majority spin.", "The remaining notes are on the crystal's structure and ground state.", "The crystal's relaxation began in space group P6_3/mcm with 18 atoms in the primitive cell, and didn't keep that symmetry."]}, "run_times": {"this_property": ["r²SCAN single point with band energies, with its SCF unconverged, 3 runs (18 atoms, 192 k-points, spin-polarised): from 13 min (bands at 320 k-points) to 14 min (bands at 148 k-points) on 16 vCPUs (AMD EPYC), summing to 42 min.", "r²SCAN single point with band energies, 3 runs (18 atoms, 192 k-points, spin-polarised): from 17 min (bands at 55 k-points) to 22 min (bands at 320 k-points) on 32 vCPUs (AMD EPYC), summing to 60 min.", "BoltzTraP2, band interpolation and Boltzmann transport, 5 runs (18 atoms): from 7 s (38 bands, 55 irreducible k-points) to 50 s (40 bands, 2,704 irreducible k-points) on 4 vCPUs (Intel Xeon), summing to 84 s.", "r²SCAN single point with band energies, 14 runs (18 atoms, 192 k-points, spin-polarised): from 4.9 min (bands at 340 k-points) to 6.1 min (bands at 387 k-points) on 16 vCPUs (AMD EPYC), summing to 77 min.", "Together these used 64 vCPU-hours."]}}